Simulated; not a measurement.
{"formula": "PbBiO2Br", "space_group": "Cmcm", "property": "relaxed structure and formation energy", "method": {"name": "r²SCAN", "program": "dft", "known_error": "On oxides and halides in our tests, it missed measured formation enthalpies by 0.07 eV per atom and volumes by 1% on average. Its competing phases and elements may have used any of our builds. Put on one zero, their energies agreed within 0.13 meV per atom in nine of ten, but about one magnetic run in fifty ended in another state."}, "notes": ["A learned potential took the relaxation's first steps, and DFT finished it. No distortion of lower symmetry was looked for, except any that an order of spins or orbitals brings, so the crystal may be unstable against one.", "The values with spin–orbit coupling rest on a further run, with no atom moved. All the others leave it out. In our tests on four compounds of Pb, formation energies lay 0.12 eV per atom below measured enthalpies on average without the coupling, and 0.03 below with it.", "The hull is built from a list of measured and predicted phases of these elements, in the same method. Most of those were relaxed by a learned potential and then loosely by DFT, which in a few left the potential's cell as it was.", "Without spin–orbit coupling, which lowers free atoms of Tl, Pb, Bi and Po, the cohesive energy is too high.", "With spin–orbit coupling a gap in r²SCAN is usually too narrow, so it needn't be nearer the real one than the gap without."], "values": {"formation_energy_eV_per_atom": -1.342, "energy_above_hull_meV_per_atom": 0, "cohesive_energy_eV_per_atom": 3.76, "band_gap_eV": 2.4, "gap_is_direct": false, "least_direct_gap_eV": 2.65, "density_g_per_cm3": 8.39, "volume_Å3_per_atom": 20.9, "magnetic_order": "none", "formation_energy_with_spin_orbit_eV_per_atom": -1.194, "band_gap_with_spin_orbit_eV": 2.2, "least_direct_gap_with_spin_orbit_eV": 2.48, "dimensions_of_bonding": 3, "is_polar": false, "nearest_neighbours_Å": {"Bi–O": 2.23, "Pb–O": 2.45, "Pb–Br": 3.39}, "neighbours": {"Pb": "4 O at 2.45 Å and 4 Br (2 at 3.39 and 2 at 3.48 Å)", "Bi": "4 O at 2.23 Å and 4 Br (2 at 3.54 and 2 at 3.58 Å)", "O": "2 Bi at 2.23 Å and 2 Pb at 2.45 Å", "Br": "4 Pb (2 at 3.39 and 2 at 3.48 Å) and 4 Bi (2 at 3.54 and 2 at 3.58 Å)"}, "shortest_distances_of_other_pairs_Å": {"Bi–Bi": 3.57, "Pb–Bi": 3.73, "Pb–Pb": 3.86}, "lowest_mixture_of_other_formulas": [{"formula": "Bi24O31Br10", "space_group": "P1", "share_of_atoms": 0.542, "formation_energy_eV_per_atom": -1.3, "structure_is_from": "the Materials Project"}, {"formula": "Pb3O2Br2", "space_group": "Pnma", "share_of_atoms": 0.277, "formation_energy_eV_per_atom": -1.254, "structure_is_from": "the Materials Project"}, {"formula": "Pb13O10Br6", "space_group": "C2/c", "share_of_atoms": 0.181, "formation_energy_eV_per_atom": -1.257, "structure_is_from": "the Materials Project"}], "energy_above_that_mixture_meV_per_atom": -62}, "measured": ["Measured on PbBiO2Br (anti-ThCr2Si2 type): band gap 2.47 eV.", "Measured on PbBiO2Br (I4/mmm): band gap 2.47 eV.", "Measured on PbBiO2Br (alloy, I4/mmm): band gap 2.47 eV (optical absorption edge).", "Measured on PbBiO2Br (alloy, I4/mmm): band gap 2.3 eV (absorption edge in diffuse reflectance at ambient pressure)."], "structure": {"cell": {"a": 5.714, "b": 12.952, "c": 5.648}, "sites": [["Pb", "4c", 0, 0.1013, 0.25], ["Bi", "4c", 0, 0.4158, 0.25], ["O", "8e", 0.2646, 0, 0], ["Br", "4c", 0, 0.7545, 0.25]], "relaxed_in": "r²SCAN", "before_relaxation": {"source": "a calculated one from the Open Quantum Materials Database", "space_group": "Cmcm", "cell": {"a": 5.733, "b": 12.862, "c": 5.678}, "sites": [["Pb", "4c", 0, 0.1033, 0.25], ["Bi", "4c", 0, 0.4141, 0.25], ["O", "8e", 0.2635, 0, 0], ["Br", "4c", 0, 0.7547, 0.25]]}}, "notes_on_the_results": {"notes": ["Through its 4 O and 4 Br, Pb shares faces with 5 Bi, edges with 6 Pb and 2 Bi, and corners with 4 Pb and 4 Bi. Through its 4 O and 4 Br, Bi shares faces with 5 Pb, edges with 2 Pb and 6 Bi, and corners with 4 Pb and 4 Bi.", "The formation energy is relative to fcc Pb, rhombohedral Bi, O₂ molecules and solid Br₂.", "Another structure of this formula, one from the Materials Project in space group I4mm, lies 14 meV per atom above the crystal.", "The relaxed crystal is itself among the listed phases, one from OQMD.", "No moments survive from a start with parallel spins.", "The band gap is indirect, from a point near k = (0.39, 1, 0.41) to Γ. The least direct gap lies at Γ. Here k is in the reciprocal axes of the conventional cell.", "Without spin–orbit coupling, a wide gap in r²SCAN of an oxide of Bi is typically within about 10% of the measured edge of absorption."]}, "run_times": {"relaxation_and_ground_state": ["The learned potential PET-MAD, first guess at the structure, which DFT may not use (10 atoms): 16 s on 4 vCPUs (AMD EPYC).", "r²SCAN single point, 2 runs (10 atoms): 8 s (36 k-points) and 12 s (48 k-points, spin-polarised) on 4 vCPUs (Intel Xeon).", "r²SCAN relaxation (10 atoms, 48 k-points, 6 steps): 17 s on 4 vCPUs (Intel Xeon).", "r²SCAN relaxation (10 atoms, 200 k-points, 2 steps): 7 s on 16 vCPUs (Intel Xeon).", "r²SCAN single point with band energies, 2 runs (10 atoms, 48 k-points): 12 s (bands at 20 k-points) and 18 s (bands at 59 k-points) on 4 vCPUs (Intel Xeon).", "r²SCAN+SOC single point with band energies, 2 runs (10 atoms, 36 k-points): 6 s (with a search for the band edges over many further k-points) and 9 s (bands at 12 k-points) on 16 vCPUs.", "Together these used 11 vCPU-minutes."]}}